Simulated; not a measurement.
{"material": "amorphous ZrO₂ on InAs", "family": "amorphous insulators on silicon, germanium and other cubic channels", "design": {"channel": "InAs", "host": "Zr", "guest": "Zr", "share": 0.1, "nitrogen": 0}, "what": "one periodic stack of amorphous ZrO₂ and InAs(001), with two interfaces", "formula": "In48Zr50As40O112", "method": "A stack is periodic, with two abrupt interfaces on InAs(001), and has no native oxide, interlayer, hydrogen or fixed charge. Both of the channel's faces end in In. The insulator has just enough extra anions to take the electrons of the faces' cut bonds. The insulator was melted and quenched between the faces by the learned potential PET-MAD, with every mass set to 25 u, under restraints that keep the channel whole, its back bonds free of anions, the anions apart and the film unpolarised. Then r²SCAN relaxed it for up to about eight steps at one k-point, with the channel's inner planes held, and lined up the two sides by the potentials at their atoms. The insulator's edges are medians over 6 cells of the glass alone, which PET-MAD quenched and r²SCAN relaxed. They are from PBE0 with 1/ε∞ of exact exchange, in one snapshot of PET-MAD's zero-point and 300 K vibrations. The channel's edges are HSE06's at r²SCAN's lattice, with the valence edge raised as spin–orbit coupling raises r²SCAN's. The code is our DFT code, but for the channel's lattice and spin–orbit shift and the glass's ε∞, which are VASP's.", "check_against_measurements": {"summary": "This method failed its check, against internal photoemission from one group on 12 channels and photoemission from seven groups on silicon. Between channels, a change in the insulator's conduction edge over the channel's valence edge was 0.68 eV off (root mean square), where 0.5 was allowed and predicting no change gives 0.70. A change of insulator was 0.69 eV off for electrons, against 0.64, and 0.87 for holes, against 0.92. Without silica, both were about twice as far off as predicting no change. Against internal photoemission, the conduction edges of insulators other than silica lay 0.5 eV too low on silicon, on average, and 0.5 eV too high on germanium. Barriers for holes were 0.7 eV too high on average, and Al₂O₃'s and HfO₂'s on silicon 0.9 to 2.3 eV too high. Nine of the alloy channels weren't compared, SiGe among them. The channel's gap, which the barrier for electrons subtracts, is unchecked, as are the density, the permittivity and the bonds.", "properties": {}}, "caveats": ["The potential feels no long-range field, and it sets where the ions near the interface end up, and so the interface's dipole. Melting eight pairs again in r²SCAN moved their mean barriers by up to 0.7 eV, and the standard errors leave that out.", "A stack has a gap if r²SCAN gives it over 0.3 eV at its one k-point. The others are averaged in, and the mean is unsound if they are the majority.", "By our own rule, a cell is partly crystallised if its cations' strongest Bragg peak is over half a perfect crystal's. Glassy ones have 0.15 to 0.4 of it, and some lie between.", "The hybrid's gaps of these glasses can miss those of real films by about 2 eV either way. Silica's is 9.9 eV against a measured 8.9 (Afanas'ev and Stesmans, 2000)."], "this_stack": {"electron_barrier_ev": 2.849, "hole_barrier_ev": 2.363, "r2scan_gap_at_one_k_point_ev": 1.238}, "mean_of_all_stacks": {"electron_barrier_ev": 2.858, "hole_barrier_ev": 2.354, "percent_with_a_gap": 100.0}, "partly_crystallised": false, "strongest_bragg_peak_of_the_cations": 0.232, "mean_atom_of_the_channel_faces": {"bonds_to_insulator_anions": 2.562, "bonds_to_insulator_cations": 0.312, "bonds_along_the_face": 0.0, "share_with_under_four_bonds": 0.0}, "largest_force_left_ev_angstrom": 0.169, "quench_ps": 13.8, "structure_from_learned_potential": {"lattice_angstrom": [[12.219, 0.0, 0.0], [0.0, 12.219, 0.0], [0.0, 0.0, 31.648]], "sites_fractional": [["In", 0.0112, 0.9957, 0.4792], ["In", 0.23, 0.2389, 0.4815], ["In", 0.0478, 0.538, 0.4906], ["In", 0.2708, 0.7597, 0.4803], ["In", 0.4931, 0.9904, 0.4771], ["In", 0.7043, 0.214, 0.4874], ["In", 0.5113, 0.4815, 0.4899], ["In", 0.7701, 0.7736, 0.4834], ["As", 0.125, 0.385, 0.438], ["As", 0.3743, 0.131, 0.4344], ["As", 0.1338, 0.8706, 0.4321], ["As", 0.3929, 0.6176, 0.4386], ["As", 0.6273, 0.3685, 0.4364], ["As", 0.8698, 0.1279, 0.4404], ["As", 0.6291, 0.8707, 0.4333], ["As", 0.8851, 0.6247, 0.4396], ["In", 0.9963, 0.2532, 0.3889], ["In", 0.252, 0.0028, 0.3857], ["In", 0.0001, 0.7474, 0.3865], ["In", 0.2562, 0.5038, 0.3879], ["In", 0.4998, 0.2514, 0.3853], ["In", 0.7539, 0.0032, 0.3868], ["In", 0.5009, 0.7465, 0.386], ["In", 0.7575, 0.5031, 0.3886], ["As", 0.125, 0.125, 0.3378], ["As", 0.375, 0.375, 0.3378], ["As", 0.125, 0.625, 0.3378], ["As", 0.375, 0.875, 0.3378], ["As", 0.625, 0.125, 0.3378], ["As", 0.875, 0.375, 0.3378], ["As", 0.625, 0.625, 0.3378], ["As", 0.875, 0.875, 0.3378], ["In", 0.0, 0.0, 0.2896], ["In", 0.25, 0.25, 0.2896], ["In", 0.0, 0.5, 0.2896], ["In", 0.25, 0.75, 0.2896], ["In", 0.5, 0.0, 0.2896], ["In", 0.75, 0.25, 0.2896], ["In", 0.5, 0.5, 0.2896], ["In", 0.75, 0.75, 0.2896], ["As", 0.125, 0.375, 0.2413], ["As", 0.375, 0.125, 0.2413], ["As", 0.125, 0.875, 0.2413], ["As", 0.375, 0.625, 0.2413], ["As", 0.625, 0.375, 0.2413], ["As", 0.875, 0.125, 0.2413], ["As", 0.625, 0.875, 0.2413], ["As", 0.875, 0.625, 0.2413], ["In", 0.0, 0.25, 0.193], ["In", 0.25, 0.0, 0.193], ["In", 0.0, 0.75, 0.193], ["In", 0.25, 0.5, 0.193], ["In", 0.5, 0.25, 0.193], ["In", 0.75, 0.0, 0.193], ["In", 0.5, 0.75, 0.193], ["In", 0.75, 0.5, 0.193], ["As", 0.125, 0.125, 0.1448], ["As", 0.375, 0.375, 0.1448], ["As", 0.125, 0.625, 0.1448], ["As", 0.375, 0.875, 0.1448], ["As", 0.625, 0.125, 0.1448], ["As", 0.875, 0.375, 0.1448], ["As", 0.625, 0.625, 0.1448], ["As", 0.875, 0.875, 0.1448], ["In", 0.9913, 0.006, 0.0988], ["In", 0.2444, 0.263, 0.0978], ["In", 0.9947, 0.5072, 0.0964], ["In", 0.2596, 0.7409, 0.0948], ["In", 0.5068, 0.9916, 0.0966], ["In", 0.7418, 0.2566, 0.0977], ["In", 0.4978, 0.5027, 0.0937], ["In", 0.7523, 0.7477, 0.0906], ["As", 0.1277, 0.394, 0.0483], ["As", 0.3895, 0.1406, 0.0547], ["As", 0.1336, 0.889, 0.0567], ["As", 0.3687, 0.613, 0.0393], ["As", 0.6424, 0.3917, 0.0452], ["As", 0.8508, 0.1154, 0.0508], ["As", 0.6233, 0.8784, 0.0412], ["As", 0.8911, 0.6288, 0.0402], ["In", 0.9882, 0.2518, 0.0201], ["In", 0.229, 0.05, 0.0162], ["In", 0.0176, 0.794, 0.9987], ["In", 0.2006, 0.5367, 0.9828], ["In", 0.5325, 0.2403, 0.0063], ["In", 0.7437, 0.012, 0.9869], ["In", 0.509, 0.7336, 0.9951], ["In", 0.794, 0.4789, 0.9868], ["O", 0.6245, 0.8088, 0.6379], ["O", 0.9348, 0.8905, 0.6773], ["O", 0.1659, 0.3303, 0.8113], ["O", 0.1161, 0.7323, 0.8807], ["O", 0.1957, 0.09, 0.6896], ["O", 0.5497, 0.0894, 0.8935], ["O", 0.2613, 0.1077, 0.9522], ["Zr", 0.5519, 0.145, 0.5751], ["O", 0.8661, 0.6388, 0.8357], ["O", 0.8587, 0.851, 0.9804], ["O", 0.501, 0.8113, 0.7546], ["Zr", 0.7765, 0.3509, 0.7315], ["O", 0.7638, 0.2262, 0.8759], ["O", 0.5724, 0.6547, 0.7105], ["O", 0.9791, 0.647, 0.718], ["O", 0.7083, 0.8098, 0.8055], ["O", 0.9722, 0.2364, 0.8373], ["O", 0.2981, 0.5427, 0.5967], ["Zr", 0.8445, 0.0819, 0.7347], ["O", 0.2133, 0.0546, 0.6025], ["O", 0.2128, 0.4871, 0.7026], ["Zr", 0.4728, 0.9813, 0.757], ["O", 0.1488, 0.6261, 0.6442], ["O", 0.6867, 0.4821, 0.8521], ["O", 0.463, 0.6244, 0.6451], ["O", 0.4579, 0.2721, 0.9442], ["O", 0.8957, 0.4192, 0.7935], ["Zr", 0.0337, 0.3821, 0.9233], ["O", 0.3239, 0.0041, 0.7984], ["O", 0.9775, 0.7558, 0.7901], ["Zr", 0.8954, 0.1118, 0.8696], ["O", 0.4967, 0.885, 0.8624], ["O", 0.6093, 0.5357, 0.5438], ["O", 0.7416, 0.5902, 0.6174], ["O", 0.8354, 0.9942, 0.6074], ["O", 0.3873, 0.8727, 0.6381], ["O", 0.1203, 0.2368, 0.9055], ["O", 0.2198, 0.3866, 0.9471], ["O", 0.4468, 0.2604, 0.5864], ["Zr", 0.3855, 0.0168, 0.8581], ["Zr", 0.4954, 0.7987, 0.6822], ["Zr", 0.2995, 0.5855, 0.6656], ["Zr", 0.054, 0.4874, 0.6855], ["O", 0.5029, 0.556, 0.8872], ["O", 0.773, 0.7557, 0.7061], ["O", 0.5506, 0.3008, 0.8567], ["O", 0.4163, 0.7832, 0.9418], ["Zr", 0.7696, 0.7721, 0.936], ["O", 0.0716, 0.378, 0.6346], ["Zr", 0.6127, 0.2456, 0.9127], ["Zr", 0.0861, 0.061, 0.9337], ["Zr", 0.4005, 0.6676, 0.7629], ["O", 0.2429, 0.6201, 0.7756], ["O", 0.2318, 0.2636, 0.5482], ["Zr", 0.8987, 0.6152, 0.5837], ["Zr", 0.2065, 0.0176, 0.7478], ["O", 0.7566, 0.2345, 0.6885], ["O", 0.7993, 0.9874, 0.8485], ["O", 0.9285, 0.3596, 0.9709], ["O", 0.6391, 0.7291, 0.8915], ["O", 0.066, 0.5375, 0.9325], ["O", 0.9222, 0.4358, 0.8823], ["O", 0.7996, 0.6769, 0.5385], ["O", 0.6541, 0.1394, 0.6244], ["O", 0.1458, 0.0982, 0.4979], ["O", 0.9225, 0.0974, 0.9303], ["O", 0.1273, 0.8841, 0.7403], ["Zr", 0.5059, 0.4567, 0.8291], ["O", 0.4052, 0.5163, 0.7306], ["O", 0.3707, 0.7231, 0.8267], ["O", 0.0577, 0.0508, 0.8676], ["O", 0.2617, 0.7803, 0.5709], ["O", 0.2851, 0.9236, 0.8898], ["Zr", 0.7791, 0.8775, 0.659], ["Zr", 0.6356, 0.966, 0.8707], ["O", 0.0653, 0.3105, 0.7116], ["Zr", 0.9831, 0.8206, 0.7291], ["O", 0.8318, 0.7743, 0.6121], ["O", 0.6501, 0.6545, 0.9682], ["O", 0.6817, 0.1248, 0.7526], ["O", 0.7164, 0.8622, 0.5486], ["O", 0.5349, 0.0558, 0.8144], ["O", 0.7539, 0.0316, 0.6832], ["O", 0.3056, 0.1709, 0.8673], ["O", 0.5472, 0.5983, 0.7941], ["O", 0.1063, 0.9055, 0.9503], ["O", 0.8877, 0.7921, 0.8894], ["O", 0.0692, 0.5664, 0.8355], ["Zr", 0.2967, 0.249, 0.9266], ["O", 0.0084, 0.9986, 0.5494], ["Zr", 0.5352, 0.4898, 0.6834], ["Zr", 0.859, 0.8236, 0.8253], ["Zr", 0.0245, 0.3147, 0.774], ["O", 0.4772, 0.1484, 0.7404], ["O", 0.2867, 0.2962, 0.7372], ["Zr", 0.4041, 0.8553, 0.5712], ["O", 0.3498, 0.7202, 0.7032], ["O", 0.5588, 0.9604, 0.7009], ["O", 0.0817, 0.1247, 0.994], ["O", 0.0128, 0.7426, 0.5734], ["O", 0.0028, 0.1824, 0.6111], ["O", 0.8846, 0.2285, 0.7583], ["Zr", 0.2235, 0.7904, 0.9236], ["Zr", 0.2602, 0.4394, 0.7657], ["O", 0.258, 0.2567, 0.6414], ["O", 0.1143, 0.1318, 0.7801], ["O", 0.8268, 0.6067, 0.9274], ["O", 0.4673, 0.3486, 0.7846], ["Zr", 0.3226, 0.0268, 0.6482], ["O", 0.5905, 0.0995, 0.5126], ["Zr", 0.9695, 0.3559, 0.5827], ["O", 0.1741, 0.6416, 0.5114], ["O", 0.5461, 0.3152, 0.6966], ["Zr", 0.6646, 0.6923, 0.7632], ["O", 0.337, 0.4889, 0.8271], ["O", 0.8984, 0.4478, 0.7098], ["Zr", 0.8034, 0.3718, 0.8427], ["O", 0.3885, 0.8749, 0.5066], ["O", 0.6788, 0.405, 0.9371], ["Zr", 0.317, 0.3499, 0.5898], ["O", 0.0145, 0.2644, 0.5372], ["O", 0.4434, 0.1325, 0.6598], ["Zr", 0.8368, 0.1458, 0.6362], ["Zr", 0.2288, 0.6269, 0.841], ["Zr", 0.8151, 0.5939, 0.6856], ["O", 0.451, 0.0141, 0.5789], ["O", 0.8221, 0.304, 0.6097], ["Zr", 0.6056, 0.1336, 0.6901], ["Zr", 0.894, 0.8805, 0.5638], ["Zr", 0.4605, 0.7241, 0.8834], ["O", 0.6549, 0.1603, 0.9686], ["O", 0.3034, 0.6531, 0.8982], ["O", 0.5047, 0.7218, 0.5684], ["O", 0.5718, 0.4519, 0.619], ["O", 0.6975, 0.9301, 0.9286], ["O", 0.3453, 0.9672, 0.7157], ["Zr", 0.1086, 0.1269, 0.5602], ["O", 0.3847, 0.4226, 0.655], ["O", 0.8988, 0.8735, 0.4992], ["Zr", 0.6749, 0.7303, 0.5815], ["O", 0.8909, 0.9412, 0.7655], ["O", 0.9378, 0.5602, 0.6432], ["O", 0.8482, 0.4625, 0.558], ["Zr", 0.1585, 0.6561, 0.5785], ["O", 0.6954, 0.33, 0.7886], ["Zr", 0.0978, 0.213, 0.6643], ["Zr", 0.4721, 0.5559, 0.5845], ["Zr", 0.9713, 0.6282, 0.8847], ["O", 0.7899, 0.5929, 0.7574], ["Zr", 0.5656, 0.219, 0.791], ["Zr", 0.9567, 0.5829, 0.7819], ["Zr", 0.1456, 0.1826, 0.84], ["Zr", 0.3823, 0.276, 0.6891], ["O", 0.1636, 0.7052, 0.9759], ["O", 0.4076, 0.4449, 0.5409], ["O", 0.9497, 0.1263, 0.6856], ["O", 0.0433, 0.5218, 0.5604], ["O", 0.0795, 0.473, 0.7595], ["O", 0.6616, 0.283, 0.5467], ["Zr", 0.6587, 0.5581, 0.9086], ["O", 0.6975, 0.4743, 0.6959], ["Zr", 0.7032, 0.4141, 0.5816]]}, "structure_after_r2scan": {"lattice_angstrom": [[12.219, 0.0, 0.0], [0.0, 12.219, 0.0], [0.0, 0.0, 31.648]], "sites_fractional": [["In", 0.0009, 0.9879, 0.4768], ["In", 0.2235, 0.2368, 0.4845], ["In", 0.0377, 0.5295, 0.4875], ["In", 0.2662, 0.7593, 0.4838], ["In", 0.4918, 0.9909, 0.4746], ["In", 0.693, 0.212, 0.4902], ["In", 0.5109, 0.4874, 0.4882], ["In", 0.7575, 0.7633, 0.4815], ["As", 0.1239, 0.38, 0.4371], ["As", 0.3697, 0.1335, 0.4352], ["As", 0.1329, 0.8673, 0.4325], ["As", 0.3898, 0.6228, 0.4388], ["As", 0.6274, 0.3675, 0.4371], ["As", 0.8624, 0.1287, 0.4417], ["As", 0.626, 0.871, 0.431], ["As", 0.8804, 0.6203, 0.438], ["In", 0.9935, 0.2501, 0.3896], ["In", 0.2503, 0.0018, 0.3865], ["In", 0.9986, 0.7457, 0.3868], ["In", 0.2562, 0.5039, 0.3887], ["In", 0.4987, 0.2512, 0.3861], ["In", 0.7538, 0.0038, 0.387], ["In", 0.4978, 0.7461, 0.3854], ["In", 0.7545, 0.4999, 0.3879], ["As", 0.125, 0.125, 0.3378], ["As", 0.375, 0.375, 0.3378], ["As", 0.125, 0.625, 0.3378], ["As", 0.375, 0.875, 0.3378], ["As", 0.625, 0.125, 0.3378], ["As", 0.875, 0.375, 0.3378], ["As", 0.625, 0.625, 0.3378], ["As", 0.875, 0.875, 0.3378], ["In", 0.0, 0.0, 0.2896], ["In", 0.25, 0.25, 0.2896], ["In", 0.0, 0.5, 0.2896], ["In", 0.25, 0.75, 0.2896], ["In", 0.5, 0.0, 0.2896], ["In", 0.75, 0.25, 0.2896], ["In", 0.5, 0.5, 0.2896], ["In", 0.75, 0.75, 0.2896], ["As", 0.125, 0.375, 0.2413], ["As", 0.375, 0.125, 0.2413], ["As", 0.125, 0.875, 0.2413], ["As", 0.375, 0.625, 0.2413], ["As", 0.625, 0.375, 0.2413], ["As", 0.875, 0.125, 0.2413], ["As", 0.625, 0.875, 0.2413], ["As", 0.875, 0.625, 0.2413], ["In", 0.0, 0.25, 0.193], ["In", 0.25, 0.0, 0.193], ["In", 0.0, 0.75, 0.193], ["In", 0.25, 0.5, 0.193], ["In", 0.5, 0.25, 0.193], ["In", 0.75, 0.0, 0.193], ["In", 0.5, 0.75, 0.193], ["In", 0.75, 0.5, 0.193], ["As", 0.125, 0.125, 0.1448], ["As", 0.375, 0.375, 0.1448], ["As", 0.125, 0.625, 0.1448], ["As", 0.375, 0.875, 0.1448], ["As", 0.625, 0.125, 0.1448], ["As", 0.875, 0.375, 0.1448], ["As", 0.625, 0.625, 0.1448], ["As", 0.875, 0.875, 0.1448], ["In", 0.9912, 0.0052, 0.098], ["In", 0.2474, 0.2599, 0.0972], ["In", 0.9962, 0.5058, 0.0957], ["In", 0.2603, 0.7393, 0.0944], ["In", 0.5099, 0.9876, 0.0952], ["In", 0.7413, 0.2563, 0.0969], ["In", 0.4975, 0.5016, 0.093], ["In", 0.7493, 0.7505, 0.0899], ["As", 0.128, 0.3895, 0.0474], ["As", 0.3854, 0.1326, 0.0531], ["As", 0.1297, 0.8826, 0.0557], ["As", 0.3639, 0.6066, 0.0387], ["As", 0.6369, 0.3863, 0.0433], ["As", 0.8445, 0.1091, 0.0503], ["As", 0.6279, 0.879, 0.0378], ["As", 0.8862, 0.6271, 0.0409], ["In", 0.982, 0.2493, 0.0218], ["In", 0.2222, 0.0422, 0.015], ["In", 0.0121, 0.7842, 0.9988], ["In", 0.193, 0.5258, 0.9801], ["In", 0.5287, 0.2299, 0.0045], ["In", 0.7612, 0.0124, 0.9786], ["In", 0.5118, 0.7228, 0.9954], ["In", 0.7768, 0.4895, 0.9867], ["O", 0.6103, 0.7908, 0.6349], ["O", 0.9184, 0.8666, 0.6766], ["O", 0.1406, 0.3161, 0.8134], ["O", 0.1087, 0.7198, 0.8795], ["O", 0.1797, 0.0691, 0.6906], ["O", 0.5258, 0.0746, 0.8928], ["O", 0.2473, 0.0951, 0.9512], ["Zr", 0.5273, 0.1468, 0.5757], ["O", 0.8558, 0.6206, 0.8343], ["O", 0.8558, 0.842, 0.977], ["O", 0.4917, 0.8011, 0.7532], ["Zr", 0.7553, 0.3336, 0.7275], ["O", 0.7461, 0.2043, 0.8751], ["O", 0.5478, 0.6416, 0.7097], ["O", 0.9661, 0.6279, 0.7167], ["O", 0.7013, 0.7858, 0.8007], ["O", 0.9462, 0.2159, 0.8356], ["O", 0.2779, 0.5209, 0.5969], ["Zr", 0.8327, 0.062, 0.7315], ["O", 0.1802, 0.0617, 0.6079], ["O", 0.191, 0.4902, 0.6975], ["Zr", 0.4645, 0.9681, 0.7559], ["O", 0.1631, 0.671, 0.6359], ["O", 0.6805, 0.4569, 0.8483], ["O", 0.4422, 0.6167, 0.6431], ["O", 0.4444, 0.2594, 0.9436], ["O", 0.8905, 0.3999, 0.7913], ["Zr", 0.0225, 0.3717, 0.9242], ["O", 0.319, 0.9864, 0.797], ["O", 0.9665, 0.7382, 0.7883], ["Zr", 0.8766, 0.0912, 0.8699], ["O", 0.4896, 0.8707, 0.8614], ["O", 0.6054, 0.5415, 0.546], ["O", 0.742, 0.5707, 0.6167], ["O", 0.8207, 0.9769, 0.6043], ["O", 0.3703, 0.8638, 0.6354], ["O", 0.1005, 0.222, 0.9064], ["O", 0.2079, 0.3742, 0.9445], ["O", 0.4246, 0.2658, 0.5856], ["Zr", 0.3768, 0.0048, 0.8579], ["Zr", 0.4804, 0.7888, 0.6799], ["Zr", 0.2818, 0.5919, 0.6637], ["Zr", 0.0396, 0.4468, 0.6834], ["O", 0.4987, 0.5425, 0.8839], ["O", 0.7536, 0.7297, 0.7016], ["O", 0.5336, 0.2836, 0.8537], ["O", 0.4159, 0.765, 0.9415], ["Zr", 0.7613, 0.7585, 0.9355], ["O", 0.0786, 0.3536, 0.6286], ["Zr", 0.5991, 0.2401, 0.9114], ["Zr", 0.0681, 0.0497, 0.9358], ["Zr", 0.3923, 0.6576, 0.762], ["O", 0.229, 0.6142, 0.7749], ["O", 0.2106, 0.2582, 0.5515], ["Zr", 0.893, 0.6021, 0.5815], ["Zr", 0.1982, 0.0007, 0.7485], ["O", 0.745, 0.2166, 0.685], ["O", 0.7855, 0.9693, 0.846], ["O", 0.9208, 0.3551, 0.9723], ["O", 0.6336, 0.7125, 0.8907], ["O", 0.058, 0.5286, 0.9301], ["O", 0.9125, 0.418, 0.8813], ["O", 0.7973, 0.6644, 0.5359], ["O", 0.6386, 0.1293, 0.6215], ["O", 0.1385, 0.0923, 0.4965], ["O", 0.8968, 0.0714, 0.933], ["O", 0.1197, 0.8673, 0.7399], ["Zr", 0.4933, 0.4424, 0.8262], ["O", 0.3857, 0.5061, 0.731], ["O", 0.3638, 0.7079, 0.826], ["O", 0.0383, 0.0384, 0.87], ["O", 0.2586, 0.772, 0.5567], ["O", 0.2804, 0.9073, 0.8891], ["Zr", 0.765, 0.8584, 0.6557], ["Zr", 0.6218, 0.9582, 0.8708], ["O", 0.054, 0.2835, 0.7064], ["Zr", 0.9771, 0.8021, 0.7278], ["O", 0.8194, 0.7577, 0.6088], ["O", 0.654, 0.6383, 0.9686], ["O", 0.6693, 0.105, 0.7493], ["O", 0.6978, 0.8398, 0.5448], ["O", 0.5268, 0.0418, 0.8131], ["O", 0.7406, 0.014, 0.6795], ["O", 0.2873, 0.1559, 0.8664], ["O", 0.5378, 0.5821, 0.7917], ["O", 0.1007, 0.8956, 0.9497], ["O", 0.8781, 0.775, 0.8875], ["O", 0.0613, 0.553, 0.8331], ["Zr", 0.2851, 0.2355, 0.9255], ["O", 0.9982, 0.984, 0.5467], ["Zr", 0.518, 0.4807, 0.6818], ["Zr", 0.8471, 0.8053, 0.8234], ["Zr", 0.0139, 0.2903, 0.7701], ["O", 0.4652, 0.1373, 0.7394], ["O", 0.2695, 0.2926, 0.739], ["Zr", 0.3978, 0.851, 0.569], ["O", 0.3364, 0.7161, 0.7038], ["O", 0.5453, 0.9469, 0.6975], ["O", 0.0699, 0.1167, 0.9947], ["O", 0.0034, 0.7324, 0.5693], ["O", 0.9809, 0.1705, 0.6069], ["O", 0.8736, 0.2094, 0.7534], ["Zr", 0.2156, 0.7779, 0.9231], ["Zr", 0.2418, 0.4383, 0.7636], ["O", 0.2543, 0.2351, 0.6474], ["O", 0.1035, 0.1161, 0.7808], ["O", 0.8212, 0.5914, 0.9262], ["O", 0.4691, 0.3376, 0.7798], ["Zr", 0.3102, 0.021, 0.6473], ["O", 0.577, 0.0976, 0.5149], ["Zr", 0.9595, 0.3447, 0.58], ["O", 0.1619, 0.6332, 0.5059], ["O", 0.5422, 0.3048, 0.6962], ["Zr", 0.657, 0.6716, 0.7587], ["O", 0.324, 0.4739, 0.8238], ["O", 0.8827, 0.4223, 0.7062], ["Zr", 0.8029, 0.346, 0.8399], ["O", 0.3925, 0.8787, 0.5054], ["O", 0.6607, 0.3936, 0.9338], ["Zr", 0.2867, 0.3402, 0.5983], ["O", 0.994, 0.2528, 0.5334], ["O", 0.434, 0.1235, 0.6594], ["Zr", 0.8211, 0.1306, 0.6327], ["Zr", 0.2196, 0.617, 0.8404], ["Zr", 0.8126, 0.5743, 0.6833], ["O", 0.4217, 0.0166, 0.5809], ["O", 0.8111, 0.2966, 0.6091], ["Zr", 0.5944, 0.1171, 0.6875], ["Zr", 0.882, 0.8652, 0.5606], ["Zr", 0.4544, 0.7099, 0.883], ["O", 0.648, 0.1519, 0.9647], ["O", 0.2957, 0.6397, 0.8977], ["O", 0.4899, 0.7119, 0.5671], ["O", 0.5573, 0.4486, 0.6179], ["O", 0.6908, 0.917, 0.9265], ["O", 0.3368, 0.9588, 0.7139], ["Zr", 0.09, 0.1177, 0.5573], ["O", 0.3722, 0.4075, 0.658], ["O", 0.8824, 0.8692, 0.4964], ["Zr", 0.6625, 0.7077, 0.578], ["O", 0.8819, 0.9237, 0.7626], ["O", 0.9421, 0.5365, 0.6405], ["O", 0.8394, 0.4506, 0.5555], ["Zr", 0.1503, 0.6498, 0.5731], ["O", 0.6933, 0.3043, 0.7872], ["Zr", 0.0863, 0.1802, 0.6586], ["Zr", 0.455, 0.5464, 0.5818], ["Zr", 0.9639, 0.6147, 0.883], ["O", 0.7824, 0.5716, 0.7555], ["Zr", 0.558, 0.204, 0.7903], ["Zr", 0.9467, 0.5649, 0.7805], ["Zr", 0.1272, 0.1714, 0.8412], ["Zr", 0.3764, 0.2637, 0.6943], ["O", 0.1569, 0.6942, 0.9755], ["O", 0.3972, 0.4552, 0.5343], ["O", 0.9361, 0.1038, 0.6807], ["O", 0.0363, 0.5125, 0.5579], ["O", 0.0667, 0.4497, 0.7551], ["O", 0.6425, 0.2836, 0.5476], ["Zr", 0.6578, 0.5413, 0.9015], ["O", 0.6835, 0.4666, 0.6945], ["Zr", 0.6958, 0.4085, 0.5838]]}, "definitions": "The barrier for holes is the channel's valence edge less the insulator's, and that for electrons is the insulator's conduction edge less the channel's. By our own rule, the glass's valence edge passes over one filled level for every 20 anions, which in oxides usually puts it 0.2 to 0.7 eV under the highest, and with nitrogen can put it further. Its conduction edge passes over up to as many empty levels that are spread over fewer than ten atoms.", "run_times": ["r²SCAN and HSE06 on the channel's crystal in our DFT code (8 atoms): 52 s on 16 vCPUs (AMD EPYC).", "melt, quench and vibrations of the glass with PET-MAD, 6 runs (99 atoms): 888 to 1,535 s each on 4 vCPUs (AMD EPYC, Intel Xeon).", "r²SCAN relaxation of the glass in our DFT code, 6 runs (99 atoms): 70 to 394 s each on 16 vCPUs (AMD EPYC, Intel Xeon).", "levels of the glass in our DFT code, once with HSE06 and twice with dielectric-dependent PBE0, 6 runs (99 atoms): 195 to 486 s each on 16 vCPUs (AMD EPYC, Intel Xeon).", "melt and quench of the insulator on the channel with PET-MAD, 10 runs (250 atoms): 930 to 10,585 s each on 16 vCPUs (AMD EPYC, Intel Xeon).", "r²SCAN relaxation of the stack in our DFT code, 10 runs (250 atoms): 260 to 533 s each on 16 vCPUs (AMD EPYC, Intel Xeon)."]}